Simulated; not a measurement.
{"formula": "Zr3Pd2Zn9", "space_group": "Immm", "property": "optical response and colour of a metal", "method": {"name": "r²SCAN", "program": "dft", "known_error": "In our tests on 21 metals, its reflectance near 633 nm missed the measured one by 4 percentage points in the median, but by 19 to 28 in copper, TiN and AuAl₂, and in an earlier test by 38 in VN."}, "notes": ["The spectrum is that of independent particles, without local fields or spin–orbit coupling. The free electrons' damping isn't calculated, but taken as 0.1 eV. The transitions between bands are smeared by 0.1 eV, and their lifetimes, which would smooth peaks and dips, are left out.", "A reflectance is a flat surface's at normal incidence, and the colour is that of its mirror reflection in daylight. They and ε are means over polarisations. The film is free-standing and has that mean ε, and the sunlight is AM1.5G. The sphere is far smaller than the wavelength, and a value for a range is a mean over photon energy.", "The lowest plasmon is taken as the first energy at which ε₁ rises through zero with an ε₂ under 2, or under 5 if that zero is sharp. The strongest peak of energy loss can lie far higher. Over 8 eV ε₁ often grazes zero, so the plasmon can be many eV wide, and another zero could have counted. Its energy hasn't been tested against measurement."], "structure": {"cell": {"a": 4.193, "b": 8.643, "c": 12.277}, "sites": [["Zr", "2a", 0, 0, 0], ["Zr", "4i", 0, 0, 0.2971], ["Pd", "4h", 0, 0.176, 0.5], ["Zn", "2d", 0.5, 0, 0.5], ["Zn", "8l", 0, 0.2794, 0.1363], ["Zn", "8l", 0, 0.3632, 0.3398]], "relaxed_in": "r²SCAN", "starting_structure": "a calculated one from the Alexandria database"}, "values": {"unscreened_plasma_energy_of_free_electrons_eV": 3.03, "least_unscreened_plasma_energy_over_polarisations_eV": 2.57, "polarisation_of_plasmon_and_onset": "along a", "lowest_plasmon_eV": 13.94, "interband_onset_eV": null, "reflectance_percent": {"450 nm": 46, "550 nm": 54, "633 nm": 58, "650 nm": 59}, "permittivity_at_633_nm": {"ε1": -4.7, "ε2": 17}, "interband_ε2": {"0.5 eV": 82, "0.75 eV": 62, "1 eV": 51, "1.25 eV": 39, "1.5 eV": 26, "2 eV": 17, "3 eV": 9.5, "5 eV": 11}, "plasmonic_quality_−ε1/ε2_at_633_nm": 0.28, "colour_CIELAB": {"L*": 79, "a*": -2, "b*": 8, "C*": 9}, "sunlight_absorbed_by_an_opaque_piece_percent": 39, "daylight_through_a_10_nm_film_percent": 27, "width_of_hyperbolic_range_eV": 0.0, "absorption_of_a_small_sphere_in_water_um2_per_um3": {"400 to 700 nm": 20, "700 to 1350 nm": 4.5}, "mean_interband_ε2_from_800_to_2500_nm": 50}, "ground_state": {"method": "r²SCAN", "program": "dft", "energy_above_hull_meV_per_atom": 32, "magnetic_order": "none"}, "notes_on_the_results": {"notes": ["The free electrons' plasma energy is 3.03 eV (3.6 along a, 2.8 along b and 2.6 along c). The plasmon is given for light polarised along a, where the crystal conducts best. That polarisation's ε₁ first rises through zero at 2.50 eV, but with an ε₂ of 9.0 that is too damped to count as a plasmon. The lowest zero that is sharp, or has little loss, is the plasmon at 13.94 eV.", "For light polarised along a, the ε₂ of the transitions between bands is already over 1 at 0.3 eV, the lowest energy that is looked at, so no onset is given. A clear window, in which it stays under 1 just above the plasmon, is looked for only where the plasmon lies under 5 eV.", "At 633 nm, depending on the polarisation, it reflects 55% along a, 59% along b and 59% along c, a contrast of 4 points.", "The absorption of a small sphere of it in water has no strong, clear peak between 0.5 and 5 eV, but rises to 48 μm² per μm³ by 5 eV. The sphere's plasmon needs ε₁ near −3.5 and a small ε₂.", "From 2.51 eV to 3.73 eV, ε₁ is negative for one polarisation and positive for another, and that is the widest of several such stretches. But to count as hyperbolic it has to be larger in size than ε₂ in both, and no such range is 0.05 eV wide. Within that stretch it comes nearest at 3.09 eV, where ε is 4.9 + 11i along a, −4.7 + 11i along b and 1.6 + 6.8i along c."]}, "run_times": {"this_property": ["r²SCAN single point with independent-particle optics (14 atoms, 288 k-points, 144-point k-mesh for the optics, 183 bands, k·p interpolation between the k-points): 2.9 min on 4 vCPUs (AMD EPYC)."]}}